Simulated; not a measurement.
{"formula": "CdPtBr5", "space_group": "C2/c", "property": "magnetic ground state among collinear orders", "method": {"name": "r²SCAN+rVV10", "program": "dft", "known_error": "On insulators without a U in our tests, it told rightly whether a magnet has a net moment or is an antiferromagnet in 124 of 135, missed measured ordered moments by 0.4 μB on average, and gave an order to 9 of 22 that really have none. Its competing phases and elements may have used any of our builds. Put on one zero, their energies agreed within 0.13 meV per atom in nine of ten, but about one magnetic run in fifty ended in another state."}, "notes": ["The moments are spins alone, and a site's is that within a sphere whose radius is about 0.4 of its atom's shortest bond.", "The ground state leaves out spin–orbit coupling, which may narrow its gap."], "caution": "Some of these results are doubtful; see the notes after them.", "structure": {"cell": {"a": 9.832, "b": 8.581, "c": 10.003, "beta": 112.1}, "sites": [["Cd", "4e", 0, 0.0667, 0.25], ["Pt", "4c", 0.25, 0.25, 0], ["Br", "4e", 0, 0.7466, 0.25], ["Br", "8f", 0.0973, 0.3165, 0.1374], ["Br", "8f", 0.2063, 0.0298, 0.5174]], "relaxed_in": "r²SCAN+rVV10", "starting_structure": "a calculated one from the Alexandria database"}, "values": {"magnetic_order": "antiferromagnetic", "kind_of_order_is_decided_in_this_method": true, "net_moment_μB_per_formula_unit": 0.0, "site_moments_μB": {"Pt": [0.13, -0.13]}, "list_of_orders": [{"order": "the ground state's order (spins opposed in all of the Pt–Pt pairs at 5.54 Å and all at 6.52 Å)", "energy_meV_per_magnetic_atom": -16.9}, {"order": "spins opposed in all of the Pt–Pt pairs at 5.54 Å and none at 6.52 Å", "energy_meV_per_magnetic_atom": -16.6}, {"order": "parallel spins", "energy_meV_per_magnetic_atom": -5.8}, {"order": "no moments", "energy_meV_per_magnetic_atom": 0}]}, "ground_state": {"method": "r²SCAN+rVV10", "program": "dft", "energy_above_hull_meV_per_atom": 41}, "notes_on_the_results": {"notes": ["By their coarse meshes of k-points, the list's energies can be several meV off.", "Spins are opposed in all of the Pt–Pt pairs at 5.54 Å and in all at 6.52 Å. The spins form alternating (100) layers, 4.6 Å apart. The pairs that Br bridges at over 140° are Pt–Br–Pt at 5.54 Å (179°), all opposed.", "This is the lowest state found from eight collinear starts. The list's distances and energies, per Pt, are from rougher runs with fewer k-points, on the structure relaxed from parallel spins. With the full k-points, and relaxed only where that promised a gain, this state lies 5.2 meV per Pt below the state without moments. Relaxing this order promised next to no gain, so its structure is the one to which the parallel start relaxed.", "Its bands and formation energy have no values with spin–orbit coupling, since the further runs for that didn't find the crystal's gap again, even without the coupling.", "In r²SCAN+rVV10, a gap as narrow as this crystal's is often half the real one, or less."]}}